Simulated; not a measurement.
{"formula": "NbAu8", "space_group": "I4/mmm", "property": "relaxed structure and formation energy", "method": {"name": "r²SCAN", "program": "dft", "known_error": "On alloys and other crystals with few anions or none in our tests, it missed measured formation enthalpies by 0.05 eV per atom and volumes by 1.5% on average. Its competing phases and elements may have used any of our builds. Put on one zero, their energies agreed within 0.13 meV per atom in nine of ten, but about one magnetic run in fifty ended in another state."}, "notes": ["A learned potential took the relaxation's first steps, and DFT finished it. No distortion of lower symmetry was looked for, except any that an order of spins or orbitals brings, so the crystal may be unstable against one.", "The values with spin–orbit coupling rest on a further run, with no atom moved. All the others leave it out.", "The hull is built from a list of measured and predicted phases of these elements, in the same method. Most of those were relaxed by a learned potential and then loosely by DFT, which in a few left the potential's cell as it was.", "In our tests the cohesive energies of 22 transition metals missed by 0.4 eV per atom on average, and a compound carries its elements' errors in proportion.", "The states at the Fermi level are averaged over about 0.1 eV.", "A label such as Au1 counts that element's sites, in the structure's order.", "The formation energy is relative to bcc Nb and fcc Au.", "Our list of phases has no other structure of this formula, so none was compared."], "structure": {"cell": {"a": 10.574, "c": 2.863}, "sites": [["Nb", "2a", 0, 0, 0], ["Au", "8h", 0.3352, 0.3352, 0], ["Au", "8i", 0.3339, 0, 0]], "relaxed_in": "r²SCAN", "before_relaxation": {"source": "a calculated one from the Alexandria database", "space_group": "I4/mmm", "cell": {"a": 10.635, "c": 2.911}, "sites": [["Nb", "2a", 0, 0, 0], ["Au", "8h", 0.3352, 0.3352, 0], ["Au", "8i", 0.3336, 0, 0]]}}, "values": {"formation_energy_eV_per_atom": 0.017, "energy_above_hull_meV_per_atom": 73, "cohesive_energy_eV_per_atom": 3.74, "band_gap_eV": 0.0, "states_at_fermi_level_per_eV_per_atom": 0.41, "unenhanced_sommerfeld_coefficient_mJ_per_K2_per_mol_of_atoms": 0.97, "density_g_per_cm3": 17.31, "volume_Å3_per_atom": 17.78, "magnetic_order": "none", "formation_energy_with_spin_orbit_eV_per_atom": 0.008, "band_gap_with_spin_orbit_eV": 0.0, "states_at_fermi_level_with_spin_orbit_per_eV_per_atom": 0.42, "dimensions_of_bonding": 3, "is_polar": false, "nearest_neighbours_Å": {"Nb–Au": 2.85, "Au–Au": 2.86}, "neighbours": {"Nb": "8 Au at 2.85 Å and 2 Nb at 2.86 Å", "Au1": "2 Nb at 2.85 Å and 8 Au (2 at 2.86, 4 at 2.88 and 2 at 2.92 Å)", "Au2": "10 Au (2 at 2.86, 4 at 2.87 and 4 at 2.88 Å)"}, "lowest_mixture_of_other_formulas": [{"formula": "Au", "share_of_atoms": 0.667}, {"formula": "NbAu2", "space_group": "P6/mmm", "share_of_atoms": 0.333, "formation_energy_eV_per_atom": -0.168, "structure_is_from": "the Materials Project"}], "energy_above_that_mixture_meV_per_atom": 73}, "notes_on_the_results": {"notes": ["No lower state came from starting with parallel or opposed spins."]}, "run_times": {"relaxation_and_ground_state": ["The learned potential PET-MAD, first guess at the structure, which DFT may not use (9 atoms): 12 s on 4 vCPUs (Intel Xeon).", "r²SCAN single point, 9 runs: from 9 s (9 atoms, 192 k-points, light settings) to 98 s (18 atoms, 96 k-points, spin-polarised, light settings) on 4 vCPUs, summing to 4.8 min.", "r²SCAN relaxation (9 atoms, 375 k-points, 7 steps): 29 s on 4 vCPUs (AMD EPYC).", "r²SCAN single point with band energies (9 atoms, 375 k-points, bands at 159 k-points): 30 s on 4 vCPUs (Intel Xeon 6975P-C).", "r²SCAN single point with density of states (9 atoms, 135 k-points, 1,080-point k-mesh for the density of states): 68 s on 4 vCPUs (AMD EPYC 7R43).", "r²SCAN+SOC single point with density of states (9 atoms, 135 k-points, 1,080-point k-mesh for the density of states): 46 s on 4 vCPUs (Intel Xeon 6975P-C).", "Together these used 31 vCPU-minutes."]}}